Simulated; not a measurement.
{"formula": "La3AgSnSe7", "space_group": "P6_3", "property": "phonon spectrum", "method": {"name": "harmonic phonons by finite displacements in r²SCAN+rVV10", "program": "The DFT code for the forces and phonopy 4.13 for the interpolation, with our own scripts for the force constants and sums", "known_error": "In our tests of r²SCAN on insulators without moments, the highest optical frequency at Γ, without any longitudinal shift, was typically 1.3% from the measured one (91 crystals) and the entropy at 298 K 1.2% (62), with nine in ten within about 6 and 4%, but one soft polar mode was 30% too low."}, "notes": ["The force constants are from frozen waves at 4 distinct wavevectors, on a superlattice that is at least 12 Å across.", "The LO–TO splitting is from Born charges and ε∞ found by perturbation theory with r²SCAN.", "The optical frequencies at Γ are without the shift of the longitudinal modes.", "The sums over the modes are given whether or not the crystal survives to each temperature, and leave out anharmonicity and thermal expansion.", "An instability between the calculated wavevectors could be missed, as could a weak one to a uniform strain.", "The Debye temperature is that of a Debye spectrum with the same mean frequency, and can lie far from the usual one, which rests on the sound waves.", "The dispersion's lines are in the reciprocal axes of the conventional cell, and run from Γ up to the wave that doubles the primitive cell. A point with * is interpolated, which is least sure for the lowest branches, and can make a real mode imaginary. At ζ = 0 the longitudinal modes have their shift for that direction.", "The values leave out spin–orbit coupling.", "The remaining notes are on the crystal's structure and ground state.", "r²SCAN+rVV10 puts Cu's and Ag's filled d levels too high, so such a compound's gap is typically 0.6 to 1.1 eV too narrow, and can close."], "structure": {"cell": {"a": 10.839, "c": 6.26}, "sites": [["Ag", "2a", 0, 0, 0], ["La", "6c", 0.1347, 0.3576, 0.4409], ["Sn", "2b", "1/3", "2/3", 0.8586], ["Se", "2b", "1/3", "2/3", 0.2558], ["Se", "6c", 0.0886, 0.5734, 0.6914], ["Se", "6c", 0.1037, 0.2691, 0.9628]], "relaxed_in": "r²SCAN+rVV10", "starting_structure": "a calculated one from the Materials Project"}, "values": {"has_imaginary_modes": false, "highest_frequency_cm-1": 270, "optical_frequencies_at_gamma_cm-1": [31, 42, 59, 59, 61, 61, 65, 67, 67, 68, 69, 69, 73, 73, 75, 80, 80, 81, 81, 82, 92, 92, 92, 92, 109, 109, 111, 112, 113, 116, 117, 117, 121, 121, 123, 123, 124, 128, 128, 129, 129, 133, 136, 139, 143, 143, 143, 145, 145, 150, 160, 161, 161, 166, 168, 168, 173, 196, 196, 197, 197, 197, 198, 229, 229, 237, 237, 264, 264], "highest_longitudinal_frequency_at_gamma_cm-1": 270, "frequencies_at_zone_boundary_cm-1": {"M": [28, 34, 34, 37, 43, 56, 56, 57, 59, 62, 64, 65, 66, 68, 69, 73, 76, 77, 78, 82, 83, 84, 87, 91, 91, 94, 95, 102, 104, 105, 110, 111, 115, 115, 119, 121, 121, 122, 125, 125, 126, 126, 128, 129, 131, 133, 141, 141, 146, 146, 149, 151, 156, 158, 163, 167, 170, 172, 178, 183, 192, 194, 196, 198, 200, 200, 229, 235, 237, 239, 264, 264], "A": [48, 48, 50, 50, 51, 51, 54, 54, 59, 59, 64, 64, 70, 70, 71, 71, 78, 78, 81, 81, 82, 82, 89, 89, 97, 97, 100, 100, 108, 108, 108, 108, 113, 113, 123, 123, 124, 124, 127, 127, 133, 133, 134, 134, 139, 139, 147, 147, 148, 148, 148, 148, 160, 160, 165, 165, 167, 167, 168, 168, 196, 196, 196, 196, 202, 202, 232, 232, 232, 232, 266, 266], "L": [49, 49, 50, 50, 53, 53, 55, 55, 58, 58, 67, 67, 70, 70, 74, 74, 77, 77, 80, 80, 82, 82, 93, 93, 95, 95, 100, 100, 108, 108, 111, 111, 119, 119, 120, 120, 123, 123, 126, 126, 129, 129, 132, 132, 137, 137, 143, 143, 146, 146, 152, 152, 160, 160, 163, 163, 168, 168, 173, 173, 195, 195, 196, 196, 203, 203, 232, 232, 233, 233, 265, 265]}, "dispersion_cm-1": {"(ζ, 0, 0)": {"ζ = 0": [0, 0, 0, 31, 42, 59, 59, 61, 61, 65, 67, 67, 68, 69, 69, 73, 73, 75, 80, 80, 81, 82, 82, 92, 92, 92, 93, 109, 109, 111, 112, 113, 116, 117, 117, 121, 122, 123, 123, 124, 128, 128, 129, 130, 133, 136, 139, 143, 143, 143, 145, 150, 160, 161, 161, 166, 167, 168, 173, 188, 196, 196, 197, 197, 198, 199, 229, 237, 237, 238, 264, 264], "ζ = 1/4*": [19, 19, 30, 35, 42, 55, 57, 57, 59, 64, 65, 66, 67, 69, 71, 72, 75, 77, 78, 79, 84, 84, 86, 89, 89, 94, 95, 106, 107, 107, 110, 112, 115, 116, 119, 120, 121, 123, 124, 125, 127, 128, 128, 131, 132, 133, 140, 141, 145, 146, 147, 150, 157, 159, 162, 167, 168, 172, 175, 186, 194, 195, 196, 198, 199, 200, 229, 236, 237, 239, 264, 264], "ζ = 1/2": [28, 34, 34, 37, 43, 56, 56, 57, 59, 62, 64, 65, 66, 68, 69, 73, 76, 77, 78, 82, 83, 84, 87, 91, 91, 94, 95, 102, 104, 105, 110, 111, 115, 115, 119, 121, 121, 122, 125, 125, 126, 126, 128, 129, 131, 133, 141, 141, 146, 146, 149, 151, 156, 158, 163, 167, 170, 172, 178, 183, 192, 194, 196, 198, 200, 200, 229, 235, 237, 239, 264, 264]}, "(ζ, ζ, 0)": {"ζ = 0": [0, 0, 0, 31, 42, 59, 59, 61, 61, 65, 67, 67, 68, 69, 69, 73, 73, 75, 80, 80, 81, 82, 82, 92, 92, 92, 93, 109, 109, 111, 112, 113, 116, 117, 117, 121, 122, 123, 123, 124, 128, 128, 129, 130, 133, 136, 139, 143, 143, 143, 145, 150, 160, 161, 161, 166, 167, 168, 173, 188, 196, 196, 197, 197, 198, 199, 229, 237, 237, 238, 264, 264], "ζ = 1/3*": [28, 36, 43, 43, 44, 44, 48, 61, 61, 61, 65, 65, 65, 69, 72, 72, 75, 76, 76, 81, 85, 85, 88, 88, 92, 96, 97, 97, 105, 105, 106, 112, 112, 117, 119, 119, 122, 124, 124, 124, 126, 126, 128, 129, 129, 134, 140, 145, 145, 145, 151, 151, 155, 161, 161, 170, 172, 172, 172, 184, 193, 193, 198, 198, 200, 200, 229, 237, 237, 238, 264, 264], "ζ = 1/2": [28, 34, 34, 37, 43, 56, 56, 57, 59, 62, 64, 65, 66, 68, 69, 73, 76, 77, 78, 82, 83, 84, 87, 91, 91, 94, 95, 102, 104, 105, 110, 111, 115, 115, 119, 121, 121, 122, 125, 125, 126, 126, 128, 129, 131, 133, 141, 141, 146, 146, 149, 151, 156, 158, 163, 167, 170, 172, 178, 183, 192, 194, 196, 198, 200, 200, 229, 235, 237, 239, 264, 264]}, "(0, 0, ζ)": {"ζ = 0": [0, 0, 0, 32, 43, 59, 59, 61, 61, 65, 67, 67, 68, 69, 69, 73, 73, 75, 80, 80, 81, 81, 82, 92, 92, 92, 92, 109, 109, 111, 113, 116, 117, 117, 120, 121, 121, 123, 123, 128, 128, 129, 129, 132, 133, 137, 143, 143, 143, 144, 145, 145, 160, 161, 161, 166, 166, 168, 168, 181, 196, 196, 197, 197, 198, 199, 229, 229, 237, 237, 264, 270], "ζ = 1/4*": [27, 28, 38, 50, 52, 55, 57, 60, 61, 62, 63, 64, 68, 69, 70, 70, 72, 74, 78, 79, 84, 84, 87, 91, 94, 99, 100, 104, 107, 112, 112, 112, 113, 113, 117, 120, 122, 123, 127, 128, 129, 134, 135, 135, 135, 138, 144, 145, 146, 146, 146, 147, 158, 160, 165, 166, 167, 168, 168, 175, 196, 196, 196, 197, 199, 202, 230, 230, 235, 235, 265, 268], "ζ = 1/2": [48, 48, 50, 50, 51, 51, 54, 54, 59, 59, 64, 64, 70, 70, 71, 71, 78, 78, 81, 81, 82, 82, 89, 89, 97, 97, 100, 100, 108, 108, 108, 108, 113, 113, 123, 123, 124, 124, 127, 127, 133, 133, 134, 134, 139, 139, 147, 147, 148, 148, 148, 148, 160, 160, 165, 165, 167, 167, 168, 168, 196, 196, 196, 196, 202, 202, 232, 232, 232, 232, 266, 266]}}, "density_of_states": {"bin_width_cm-1": 20, "percent_of_modes": [0, 2, 9, 15, 11, 11, 15, 11, 8, 7, 2, 6, 0, 3]}, "mean_frequency_cm-1": 125, "mean_frequency_by_element_cm-1": {"Ag": 97, "La": 101, "Sn": 147, "Se": 137}, "debye_temperature_of_the_mean_frequency_K": 240, "widest_gap_cm-1": 26, "branch_groups": [{"branches": 66, "range_cm-1": [0, 203], "kinetic_energy_percent": {"Se": 58, "La": 27}}, {"branches": 4, "range_cm-1": [229, 239], "kinetic_energy_percent": {"Se": 58, "Sn": 40}}, {"branches": 2, "range_cm-1": [264, 270], "kinetic_energy_percent": {"Se": 55, "Sn": 44}}], "zero_point_energy_meV_per_atom": 23.3, "vibrational_free_energy_meV_per_atom": {"50 K": 22, "100 K": 16, "200 K": -9, "298 K": -46, "600 K": -204, "1000 K": -472}, "vibrational_entropy_J_per_K_mol_atoms": {"50 K": 6.2, "100 K": 16.6, "200 K": 31.4, "298 K": 40.8, "600 K": 57.9, "1000 K": 70.6}, "isochoric_heat_capacity_J_per_K_mol_atoms": {"50 K": 10.8, "100 K": 18.9, "200 K": 23.1, "298 K": 24.1, "600 K": 24.7, "1000 K": 24.9}, "isochoric_specific_heat_at_298_K_J_per_g_K": 0.241, "mean_on_site_force_constant_N_per_m": {"Ag": 83, "La": 95, "Sn": 203, "Se": 100}, "rms_displacement_along_one_axis_at_298_K_Å": {"Ag": 0.136, "La": 0.096, "Sn": 0.099, "Se": 0.099}, "rms_displacement_along_one_axis_at_0_K_Å": {"Ag": 0.048, "La": 0.038, "Sn": 0.038, "Se": 0.044}, "rms_displacement_by_axis_at_298_K_Å": {"Ag": {"c": 0.185, "perpendicular to c": 0.104}, "La": {"c": 0.099, "perpendicular to c": 0.094}, "Sn": {"c": 0.083, "perpendicular to c": 0.106}, "Se": {"c": 0.101, "perpendicular to c": 0.098}}}, "ground_state": {"method": "r²SCAN+rVV10", "program": "dft", "energy_above_hull_meV_per_atom": 0, "magnetic_order": "none"}, "notes_on_the_results": {"notes": ["The zone's boundary is listed only where a wave doubles the cell. The softest mode there has 83% of its kinetic energy on Ag and 12% on Se, and moves the atoms mostly along c. Ag moves furthest."]}, "run_times": {"this_property": ["r²SCAN+rVV10 single point, 109 runs: from 27 s (24 atoms, 72 k-points) to 2.7 min (48 atoms, 36 k-points) on 16 vCPUs (AMD EPYC), summing to 3.0 h.", "r²SCAN DFPT permittivity and Born charges with their ground state (24 atoms, 45 k-points, further k-points of its own for the field's response): 2.8 min on 16 vCPUs (AMD EPYC).", "phonopy, phonon spectrum and thermal properties from given force constants (24 atoms): 4 s on 4 vCPUs (AMD EPYC).", "phonopy, phonon density of states from given force constants (24 atoms): 2 s on 4 vCPUs (AMD EPYC).", "phonopy, phonon dispersion from given force constants (24 atoms): 2 s on 4 vCPUs (AMD EPYC).", "Together these used 48 vCPU-hours."]}}